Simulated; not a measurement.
{"formula": "ScV2Pt9", "space_group": "P4/mmm", "property": "relaxed structure and formation energy", "method": {"name": "r²SCAN", "program": "our DFT code", "known_error": "On magnetic metals in our tests, it missed measured formation enthalpies by 0.08 eV per atom and volumes by 2% on average. Its competing phases and elements may have used any of our builds. Put on one zero, their energies agreed within 0.13 meV per atom in nine of ten, but about one magnetic run in fifty ended in another state."}, "notes": ["A learned potential took the relaxation's first steps, and DFT finished it. No distortion of lower symmetry was looked for, except any that an order of spins or orbitals brings, so the crystal may be unstable against one.", "The values with spin–orbit coupling rest on a further run, with no atom moved and the spins started along c. All the others leave it out. In our tests on six compounds, our DFT code and VASP differed by 0.01 eV per atom on average in the coupling's effect on the formation energy.", "The hull is built from a list of measured and predicted phases of these elements, in the same method. Most of those were relaxed by a learned potential and then loosely by DFT, which in a few left the potential's cell as it was.", "In our tests the cohesive energies of 22 transition metals missed by 0.4 eV per atom on average, and a compound carries its elements' errors in proportion.", "The states at the Fermi level are averaged over about 0.1 eV.", "A label such as Pt1 counts that element's sites, in the structure's order.", "The formation energy is relative to hcp Sc (ferromagnetic in r²SCAN, unlike the real metal; the moments lower that metal by about 40 meV per Sc atom), bcc V and fcc Pt.", "Our list of phases has no other structure of this formula, so none was compared.", "r²SCAN can give a metal moments that are too large, or that the real one lacks, and can choose the wrong order."], "caution": "Some of these results are doubtful; see the notes after them.", "values": {"formation_energy_eV_per_atom": -0.718, "energy_above_hull_meV_per_atom": 5, "cohesive_energy_eV_per_atom": 6.09, "band_gap_eV": 0.0, "states_at_fermi_level_per_eV_per_atom": 0.87, "unenhanced_sommerfeld_coefficient_mJ_per_K2_per_mol_of_atoms": 2.06, "density_g_per_cm3": 17.41, "volume_Å3_per_atom": 15.12, "magnetic_order": "ferromagnetic", "kind_of_order_is_decided_in_this_method": false, "net_moment_μB_per_formula_unit": 2.45, "formation_energy_with_spin_orbit_eV_per_atom": -0.699, "band_gap_with_spin_orbit_eV": 0.0, "states_at_fermi_level_with_spin_orbit_per_eV_per_atom": 0.83, "dimensions_of_bonding": 3, "is_polar": false, "nearest_neighbours_Å": {"V–Pt": 2.74, "Pt–Pt": 2.75, "Sc–Pt": 2.77}, "neighbours": {"Sc": "12 Pt (4 at 2.77 and 8 at 2.83 Å) [cuboctahedron]", "V": "12 Pt (4 at 2.74, 4 at 2.76 and 4 at 2.77 Å) [cuboctahedron]", "Pt1": "4 Sc at 2.77 Å and 8 Pt at 2.83 Å [cuboctahedron]", "Pt2": "8 Pt (4 at 2.75 and 4 at 2.77 Å) and 4 V at 2.76 Å [cuboctahedron]", "Pt3": "8 Pt at 2.75 Å and 4 V at 2.77 Å [cuboctahedron]", "Pt4": "2 V at 2.74 Å, 8 Pt (2 at 2.75, 4 at 2.77 and 2 at 2.83 Å) and 2 Sc at 2.83 Å [cuboctahedron]"}, "shortest_distances_of_other_pairs_Å": {"V–V": 3.89, "Sc–Sc": 3.92, "Sc–V": 3.95}, "lowest_mixture_of_other_formulas": [{"formula": "VPt3", "space_group": "Pm-3m", "share_of_atoms": 0.5, "formation_energy_eV_per_atom": -0.524, "structure_is_from": "the Materials Project"}, {"formula": "Sc2VPt9", "space_group": "P4/mmm", "share_of_atoms": 0.5, "formation_energy_eV_per_atom": -0.922, "structure_is_from": "Alexandria"}], "energy_above_that_mixture_meV_per_atom": 5}, "structure": {"cell": {"a": 3.922, "c": 11.795}, "sites": [["Sc", "1a", 0, 0, 0], ["V", "2g", 0, 0, 0.335], ["Pt", "1c", 0.5, 0.5, 0], ["Pt", "2e", 0, 0.5, 0.5], ["Pt", "2h", 0.5, 0.5, 0.3362], ["Pt", "4i", 0, 0.5, 0.173]], "relaxed_in": "r²SCAN", "before_relaxation": {"source": "a calculated one from the Alexandria database", "space_group": "P4/mmm", "cell": {"a": 3.943, "c": 11.89}, "sites": [["Sc", "1a", 0, 0, 0], ["V", "2g", 0, 0, 0.3339], ["Pt", "1c", 0.5, 0.5, 0], ["Pt", "2e", 0, 0.5, 0.5], ["Pt", "2h", 0.5, 0.5, 0.3368], ["Pt", "4i", 0, 0.5, 0.1741]]}}, "notes_on_the_results": {"notes": ["The magnetic order is undecided, since the lowest states are too close to rank with confidence."]}, "run_times": {"relaxation_and_ground_state": ["The learned potential PET-OMat, first guess at the structure, which DFT may not use (12 atoms): 7 s on 4 vCPUs (Intel Xeon).", "Our DFT code, r²SCAN single point, 7 runs (12 atoms): from 11 s (243 k-points, light settings) to 37 s (196 k-points, spin-polarised, light settings) on 4 vCPUs, summing to 3.1 min.", "Our DFT code, r²SCAN single point, 13 runs (spin-polarised): from 14 s (24 atoms, 98 k-points, light settings) to 72 s (48 atoms, 64 k-points, light settings) on 16 vCPUs (AMD EPYC), summing to 5.7 min.", "Our DFT code, r²SCAN relaxation, 3 runs (12 atoms, spin-polarised): from 15 s (196 k-points, 5 steps) to 27 s (486 k-points, 4 steps) on 16 vCPUs (AMD EPYC), summing to 58 s.", "Our DFT code, r²SCAN single point with band energies (12 atoms, 486 k-points, bands at 126 k-points, spin-polarised): 26 s on 16 vCPUs (AMD EPYC).", "Our DFT code, r²SCAN single point with density of states (12 atoms, 128 k-points, 1,024-point k-mesh for the density of states, spin-polarised): 19 s on 16 vCPUs (AMD EPYC).", "Our DFT code, r²SCAN+SOC single point with density of states (12 atoms, 128 k-points, 1,024-point k-mesh for the density of states): 52 s on 16 vCPUs (AMD EPYC).", "Together these used 2.4 vCPU-hours."]}}